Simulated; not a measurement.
{"formula": "Ra(AsF6)2", "space_group": "P1", "property": "spin–orbit splittings at the band edges", "method": {"name": "r²SCAN with spin–orbit coupling", "program": "dft", "known_error": "In our tests on 11 semiconductors with no atom heavier than tellurium, r²SCAN's split-off energies were typically 5% under the measured ones (in Carrier and Wei, arXiv:cond-mat/0403409), while its gaps are usually too narrow, and its spin splittings have had only one test against measurement (Sakano et al., arXiv:1205.3005)."}, "notes": ["The bands, and so the gap, were made self-consistent with spin–orbit coupling, with no atom moved.", "Coordinates of k are in the reciprocal axes of the conventional cell.", "The remaining notes are on the crystal's structure and ground state.", "Nearly all the compounds of Ra from which the hull is built are copies of like elements' compounds, so a missing competing phase is likelier than usual.", "The gap of a halide in r²SCAN+rVV10 is typically 25 to 35% too narrow, by our tests."], "values": {"r²SCAN_gap_without_the_coupling_eV": 6.42, "r²SCAN_gap_with_the_coupling_eV": 6.42, "valence_top_at": "near k = (0, 0.29, 0.42)", "conduction_bottom_at": "Γ", "valence_spin_splitting_meV": 4, "conduction_spin_splitting_meV": 0, "conduction_spin_splitting_coefficient_α_eV_Å": "under 0.05"}, "structure": {"cell": {"a": 5.051, "b": 5.407, "c": 9.507, "alpha": 76.57, "beta": 75.61, "gamma": 62.06}, "sites": [["Ra", "1a", 0, 0, 0], ["As", "1a", 0.3068, 0.3102, 0.266], ["As", "1a", 0.3051, 0.454, 0.732], ["F", "1a", 0.0281, 0.5313, 0.8989], ["F", "1a", 0.067, 0.7616, 0.6452], ["F", "1a", 0.1319, 0.2626, 0.7036], ["F", "1a", 0.1659, 0.1374, 0.4118], ["F", "1a", 0.2438, 0.5794, 0.3524], ["F", "1a", 0.3839, 1.0522, 0.153], ["F", "1a", 0.4616, 0.4767, 0.0997], ["F", "1a", 0.4652, 0.6278, 0.7929], ["F", "1a", 0.5226, 0.1416, 0.8455], ["F", "1a", 0.5831, 0.3602, 0.5862], ["F", "1a", 0.6787, 0.1126, 0.2967], ["F", "1a", 0.9583, 0.5076, 0.2026]], "relaxed_in": "r²SCAN+rVV10", "starting_structure": "a guess, made by putting other elements into another crystal's structure, with its cell estimated from like compounds, by learned potentials and a fit to DFT's volumes"}, "ground_state": {"method": "r²SCAN+rVV10", "program": "dft", "energy_above_hull_meV_per_atom": 0, "magnetic_order": "none"}, "notes_on_the_results": {"notes": ["Without the coupling, neither edge is a threefold level that lies clear of the other bands, so no split-off energy is given.", "Spins at the valence edge: the band's two branches lie 3.7 meV apart. The edge is a valley away from the k-points at which time reversal makes them meet, so it has no linear coefficient.", "Spins at the conduction edge: the band's two branches lie within 1 meV of each other. Near Γ they have no splitting that is linear in k, or one with a coefficient under 0.05 eV Å. The fit gives about 0.011, which is too small to be resolved here."]}, "run_times": {"this_property": ["r²SCAN single point (15 atoms, 60 k-points): 75 s on 4 vCPUs (Intel Xeon).", "r²SCAN single point (15 atoms, 192 k-points): 30 s on 16 vCPUs (Intel Xeon).", "r²SCAN single point with band energies, 2 runs (15 atoms, 60 k-points): 15 s (bands at 37 k-points) and 39 s (bands at 132 k-points) on 16 vCPUs.", "r²SCAN+SOC single point with band energies (15 atoms, 60 k-points, with a search for the band edges over many further k-points): 6.2 min on 16 vCPUs (AMD EPYC).", "Together these used 2.1 vCPU-hours."]}}